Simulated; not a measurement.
{"material": "amorphous SiO₂/largely crystalline HfO₂ with an oxide layer of 75% Nb and 25% Li", "family": "dipole layers between amorphous silica and largely crystalline hafnia", "design": {"dopant": "Li", "codopant": "Nb", "share": 75}, "added_cations_1e14_per_cm2": {"Li": 1.81, "Nb": 5.44}, "method": "Learned potentials made this structure. NEP89 quenched the two films, and PET-MAD relaxed them, and then, with every mass set to 25 u, melted the middle of the stack at 5000 K, held it at 3200 K for 4.5 ps, cooled it to 1400 K in 9 ps and then to 100 K, and relaxed it. r²SCAN at 500 eV (PAW, Γ point, dipole correction) then relaxed it for up to 12 steps, towards 0.12 eV/Å. Atoms tagged 0 stayed where the potentials put them, and those tagged 2 moved as one body. The undoped stacks' and crystalline oxides' values were calculated beforehand in the DFT code, with the same PAW files. A threshold shift is the vacuum step of a blank, which is the same stack with a layer of HfO₂, less this stack's.", "check_against_measurements": "This method missed its check: for six elements, differences between mean shifts were 0.32 V off, where 0.25 was allowed and predicting no change gives 0.44. That supports a large change's direction, and not its size. The other quantities are unchecked. No measured shift was compared for Li. No measured shift was compared for Nb.", "limits": "There is no silicon channel, gate metal or fixed charge, and the layer was put at the interface by hand. The potentials have no explicit long-range electrostatics. PET-MAD's energies favour large dipoles more than r²SCAN's do, so it probably exaggerates differences between layers. The slab's free faces can set its gap. The melt's height is fixed by an assumed volume for each oxide, which the added thickness mostly repeats.", "note": "This is one small glass. Its step scatters from glass to glass by 0.6 to 1.2 V, depending on the layer, so only the mean of many is a prediction. A state's shares are as the DFT code divides it among the atoms, and another division would give other shares.", "zero_of_the_shifts": "The blank only adds HfO₂ to HfO₂, which should shift nothing, yet its vacuum step lies 0.26 ± 0.05 V from that of the stack with no layer, for an unknown cause. So the zero of these shifts is unsure by about that much, and those from the blank were mostly more negative than the measured ones.", "threshold_shift_of_all_cells_V": {"mean": -0.38, "standard_error": 0.066, "cells": 128, "mean_from_the_stack_with_no_layer": -0.116}, "r2SCAN": {"vacuum_step_hafnia_less_silica_eV": -1.853, "slab_gap_eV": 1.729, "highest_filled_state_shares": {"O": 0.91, "Si": 0.05, "Hf": 0.0, "Nb": 0.0, "Li": 0.04}, "lowest_empty_state_shares": {"O": 0.31, "Si": 0.01, "Hf": 0.02, "Nb": 0.66, "Li": 0.0}, "threshold_shift_V": 0.236, "largest_force_left_eV_per_angstrom": 0.117, "dopants": {"Li": {"effective_coordination_number": 3.13, "oxygen_bond_angstrom": 1.965, "share_of_its_oxygens_on_Si": 0.29, "share_of_its_oxygens_on_Hf": 0.57}, "Nb": {"effective_coordination_number": 4.84, "oxygen_bond_angstrom": 1.926, "share_of_its_oxygens_on_Si": 0.42, "share_of_its_oxygens_on_Hf": 0.5}}, "Si_O_Si_bridges": 42, "oxygens_on_one_Si": 12, "O_O_bonds": 0}, "structure_from_the_learned_potentials": {"cell_angstrom": [10.5, 10.5, 29.0], "elements": "O O O O Si O Si O O O O O Si O O Si Si Si O Si Si O O O Si O Si O O Si O O O Si O O O O O Si Si O O Si O O O O O Si Si O O O O O O Si Si O Si O O O Si Si O O Si O O Si O O Hf Hf O O O O O O O O O Hf Hf O Hf O Hf Hf Hf Hf O O Hf O Hf O O O O O O O O Hf Hf O Hf Hf Hf O O O Hf O O O O O O Hf O Hf O O O O O O Hf Hf O O O Hf O O O O Hf Hf Nb O O O O O O O O Li O Nb Nb O O O O O Nb Nb O Li O Nb", "tags": "101100001101111010111001000011101101111100010001011101000000111001010010112112121122211212111222212212111212222211222221211211111212212111122212111111111111111111111111", "positions_angstrom": [[2.929, 6.435, 14.63], [8.443, 6.073, 7.699], [5.571, 4.468, 11.731], [4.521, 8.161, 15.446], [9.724, 2.888, 8.18], [2.887, 0.908, 7.885], [4.263, 3.494, 6.853], [10.034, 6.24, 5.689], [9.262, 1.981, 9.476], [3.038, 0.19, 14.738], [4.219, 4.968, 6.186], [9.337, 6.427, 10.286], [3.533, 1.764, 9.119], [5.535, 5.847, 15.415], [2.799, 9.922, 11.363], [7.697, 0.242, 5.71], [2.246, 0.94, 11.653], [8.454, 5.959, 6.066], [0.656, 9.142, 10.069], [1.827, 8.657, 11.07], [4.629, 5.769, 11.799], [3.634, 6.554, 8.047], [2.22, 6.694, 5.883], [0.737, 0.482, 12.048], [1.938, 1.7, 6.798], [7.77, 4.581, 5.476], [6.352, 8.117, 5.97], [4.83, 7.526, 5.825], [7.444, 4.753, 9.67], [0.061, 8.01, 13.574], [8.584, 0.341, 11.555], [3.028, 2.708, 6.097], [8.916, 8.78, 8.799], [8.82, 5.433, 9.104], [8.655, 2.882, 6.993], [7.263, 2.652, 11.126], [4.98, 6.776, 13.031], [4.856, 6.46, 10.375], [2.432, 1.871, 10.335], [8.656, 1.846, 10.968], [7.491, 9.409, 8.353], [9.236, 10.458, 5.266], [0.541, 7.594, 7.784], [5.282, 9.997, 10.273], [6.641, 9.567, 5.238], [3.904, 3.24, 8.445], [10.012, 4.357, 8.815], [6.791, 9.905, 9.671], [6.643, 8.289, 7.552], [3.905, 7.374, 9.428], [7.061, 4.247, 11.171], [5.411, 9.83, 11.82], [7.672, 0.173, 7.344], [9.232, 7.488, 12.77], [0.144, 10.117, 7.551], [0.609, 8.67, 5.383], [5.844, 3.1, 6.682], [0.024, 8.908, 8.632], [0.727, 7.261, 6.184], [7.322, 1.73, 5.158], [9.268, 6.118, 11.877], [2.53, 7.44, 10.297], [4.464, 8.871, 9.337], [1.306, 0.767, 5.626], [0.179, 10.134, 5.921], [4.52, 6.776, 14.576], [0.671, 2.4, 7.599], [4.268, 0.288, 17.714], [3.73, 6.478, 6.45], [7.495, 7.1, 5.424], [4.78, 0.969, 9.716], [7.357, 3.101, 6.064], [9.29, 9.246, 16.633], [10.474, 9.46, 14.222], [7.397, 7.134, 23.414], [0.489, 10.392, 16.229], [1.294, 7.953, 12.466], [8.544, 1.884, 23.842], [10.297, 3.725, 18.125], [8.871, 3.636, 22.029], [10.211, 2.086, 20.204], [10.308, 8.649, 20.029], [3.294, 5.381, 23.839], [0.897, 3.632, 21.836], [0.858, 8.884, 23.795], [1.58, 6.953, 16.546], [8.887, 9.293, 18.717], [8.546, 8.882, 23.842], [1.012, 3.645, 19.77], [6.145, 3.636, 21.829], [8.896, 5.278, 18.435], [3.545, 2.164, 17.751], [1.002, 7.005, 19.709], [7.397, 3.634, 23.415], [3.3, 8.888, 23.838], [6.104, 8.886, 23.783], [4.736, 8.886, 22.309], [5.745, 0.098, 15.396], [9.988, 8.885, 22.32], [3.299, 1.885, 23.838], [4.665, 3.829, 18.234], [3.616, 3.634, 22.021], [7.502, 8.892, 20.167], [8.039, 0.656, 19.366], [4.975, 8.819, 20.139], [3.62, 7.135, 22.029], [10.178, 5.426, 20.162], [4.736, 1.886, 22.308], [7.4, 0.133, 23.415], [0.855, 1.886, 23.797], [9.988, 1.886, 22.321], [2.15, 3.633, 23.419], [6.094, 10.43, 19.613], [7.719, 3.382, 18.54], [8.869, 7.138, 22.024], [6.1, 5.385, 23.786], [2.15, 7.134, 23.42], [6.146, 7.133, 21.827], [0.899, 7.137, 21.835], [4.967, 5.48, 20.207], [3.62, 0.137, 22.022], [2.254, 5.284, 19.836], [1.888, 8.99, 16.377], [2.154, 0.134, 23.42], [10.467, 0.264, 18.204], [3.735, 5.735, 18.492], [0.512, 6.823, 14.633], [2.518, 7.449, 18.439], [8.167, 0.155, 14.117], [0.852, 5.389, 23.787], [0.087, 6.616, 17.862], [8.542, 5.387, 23.838], [4.733, 5.384, 22.311], [9.175, 1.961, 18.379], [6.104, 1.887, 23.782], [1.861, 1.503, 16.653], [5.455, 6.828, 17.965], [6.115, 3.758, 19.7], [8.0, 7.302, 18.245], [8.872, 0.134, 22.029], [0.898, 0.134, 21.84], [6.147, 0.134, 21.829], [6.445, 7.229, 19.775], [9.984, 5.388, 22.314], [7.613, 10.183, 15.934], [2.765, 1.848, 12.901], [8.079, 5.397, 16.542], [9.532, 2.473, 12.273], [3.096, 5.269, 12.152], [7.448, 5.423, 19.869], [1.612, 3.93, 14.305], [5.312, 1.836, 19.996], [2.588, 5.306, 16.95], [0.998, 0.568, 19.908], [8.492, 1.229, 16.568], [4.127, 9.928, 15.954], [9.755, 0.807, 13.179], [7.316, 8.151, 15.438], [6.827, 9.747, 17.706], [2.336, 2.274, 19.279], [0.36, 1.424, 14.69], [0.161, 5.376, 12.31], [6.857, 6.757, 16.507], [2.369, 2.138, 14.765], [8.034, 5.12, 12.164], [7.052, 10.034, 12.459], [3.806, 2.717, 15.72], [1.696, 5.476, 13.377]]}, "structure_after_r2SCAN": {"cell_angstrom": [10.5, 10.5, 29.0], "elements": "O O O O Si O Si O O O O O Si O O Si Si Si O Si Si O O O Si O Si O O Si O O O Si O O O O O Si Si O O Si O O O O O Si Si O O O O O O Si Si O Si O O O Si Si O O Si O O Si O O Hf Hf O O O O O O O O O Hf Hf O Hf O Hf Hf Hf Hf O O Hf O Hf O O O O O O O O Hf Hf O Hf Hf Hf O O O Hf O O O O O O Hf O Hf O O O O O O Hf Hf O O O Hf O O O O Hf Hf Nb O O O O O O O O Li O Nb Nb O O O O O Nb Nb O Li O Nb", "tags": "101100001101111010111001000011101101111100010001011101000000111001010010112112121122211212111222212212111212222211222221211211111212212111122212111111111111111111111111", "positions_angstrom": [[2.998, 6.389, 14.557], [8.443, 6.073, 7.699], [5.593, 4.439, 11.711], [4.612, 8.096, 15.398], [9.724, 2.888, 8.18], [2.887, 0.908, 7.885], [4.263, 3.494, 6.853], [10.034, 6.24, 5.689], [9.271, 1.972, 9.461], [3.076, 0.114, 14.641], [4.219, 4.968, 6.186], [9.333, 6.425, 10.276], [3.537, 1.766, 9.112], [5.611, 5.778, 15.326], [2.833, 9.908, 11.327], [7.697, 0.242, 5.71], [2.297, 0.928, 11.623], [8.454, 5.959, 6.066], [0.676, 9.127, 10.063], [1.864, 8.642, 11.042], [4.671, 5.753, 11.745], [3.634, 6.554, 8.047], [2.22, 6.694, 5.883], [0.793, 0.49, 12.037], [1.938, 1.7, 6.798], [7.77, 4.581, 5.476], [6.352, 8.117, 5.97], [4.83, 7.526, 5.825], [7.46, 4.723, 9.668], [0.118, 7.972, 13.536], [8.655, 0.324, 11.53], [3.028, 2.708, 6.097], [8.916, 8.783, 8.808], [8.82, 5.427, 9.098], [8.655, 2.882, 6.993], [7.29, 2.62, 11.143], [5.039, 6.766, 12.964], [4.912, 6.45, 10.328], [2.426, 1.874, 10.314], [8.686, 1.829, 10.953], [7.491, 9.409, 8.353], [9.236, 10.458, 5.266], [0.541, 7.594, 7.784], [5.29, 9.993, 10.272], [6.641, 9.567, 5.238], [3.904, 3.24, 8.445], [10.012, 4.357, 8.815], [6.801, 9.932, 9.666], [6.643, 8.289, 7.552], [3.942, 7.373, 9.41], [7.088, 4.216, 11.168], [5.432, 9.783, 11.811], [7.672, 0.173, 7.344], [9.277, 7.46, 12.751], [0.144, 10.117, 7.551], [0.609, 8.67, 5.383], [5.844, 3.1, 6.682], [0.024, 8.908, 8.632], [0.727, 7.261, 6.184], [7.322, 1.73, 5.158], [9.294, 6.091, 11.86], [2.575, 7.428, 10.282], [4.489, 8.873, 9.315], [1.306, 0.767, 5.626], [0.179, 10.134, 5.921], [4.592, 6.726, 14.511], [0.671, 2.4, 7.599], [4.385, 0.198, 17.636], [3.73, 6.478, 6.45], [7.495, 7.1, 5.424], [4.77, 0.968, 9.733], [7.357, 3.101, 6.064], [9.394, 9.193, 16.534], [10.558, 9.427, 14.174], [7.532, 7.06, 23.315], [0.616, 10.313, 16.134], [1.342, 7.919, 12.429], [8.68, 1.81, 23.743], [10.418, 3.652, 18.022], [9.006, 3.561, 21.93], [10.326, 2.01, 20.104], [10.433, 8.573, 19.922], [3.429, 5.306, 23.741], [1.032, 3.557, 21.738], [0.993, 8.809, 23.696], [1.707, 6.879, 16.466], [9.008, 9.22, 18.619], [8.681, 8.808, 23.744], [1.118, 3.572, 19.672], [6.28, 3.562, 21.731], [9.012, 5.203, 18.324], [3.693, 2.079, 17.682], [1.121, 6.924, 19.613], [7.532, 3.56, 23.317], [3.435, 8.813, 23.74], [6.239, 8.811, 23.685], [4.871, 8.812, 22.21], [5.817, 0.029, 15.308], [10.123, 8.81, 22.221], [3.434, 1.81, 23.739], [4.795, 3.763, 18.145], [3.751, 3.56, 21.922], [7.628, 8.826, 20.078], [8.148, 0.581, 19.254], [5.106, 8.739, 20.042], [3.756, 7.06, 21.93], [10.295, 5.352, 20.066], [4.871, 1.812, 22.21], [7.535, 0.058, 23.317], [0.99, 1.811, 23.698], [10.123, 1.811, 22.222], [2.285, 3.558, 23.32], [6.213, 10.355, 19.523], [7.842, 3.314, 18.458], [9.004, 7.063, 21.925], [6.235, 5.311, 23.687], [2.285, 7.06, 23.321], [6.282, 7.058, 21.729], [1.034, 7.063, 21.736], [5.096, 5.413, 20.112], [3.755, 0.063, 21.923], [2.372, 5.202, 19.732], [2.011, 8.915, 16.315], [2.289, 0.059, 23.322], [10.579, 0.204, 18.095], [3.86, 5.662, 18.405], [0.577, 6.782, 14.587], [2.644, 7.374, 18.356], [8.246, 0.096, 14.054], [0.987, 5.314, 23.689], [0.209, 6.532, 17.765], [8.677, 5.313, 23.74], [4.868, 5.309, 22.212], [9.283, 1.888, 18.28], [6.239, 1.813, 23.684], [2.015, 1.406, 16.586], [5.578, 6.755, 17.874], [6.24, 3.689, 19.605], [8.119, 7.238, 18.143], [9.008, 0.06, 21.931], [1.033, 0.059, 21.741], [6.282, 0.059, 21.73], [6.58, 7.16, 19.677], [10.119, 5.313, 22.216], [7.687, 10.102, 15.858], [2.878, 1.817, 12.858], [8.18, 5.32, 16.444], [9.575, 2.467, 12.241], [3.137, 5.252, 12.084], [7.576, 5.353, 19.768], [1.693, 3.893, 14.253], [5.425, 1.767, 19.892], [2.722, 5.24, 16.858], [1.125, 0.502, 19.794], [8.543, 1.154, 16.502], [4.188, 9.875, 15.859], [9.811, 0.819, 13.156], [7.413, 8.084, 15.347], [6.928, 9.656, 17.622], [2.452, 2.219, 19.175], [0.453, 1.399, 14.656], [0.193, 5.341, 12.264], [6.955, 6.679, 16.404], [2.472, 2.101, 14.71], [8.061, 5.092, 12.162], [7.102, 10.009, 12.394], [3.93, 2.651, 15.653], [1.742, 5.439, 13.314]]}, "run_times": ["melt and quench of 2 cells with the learned potential PET-MAD, 64 runs (168 atoms): 2,368 to 6,025 s each on 4 vCPUs (AMD EPYC, Intel Xeon).", "r²SCAN relaxation, 128 runs (168 atoms): 86 to 1,017 s each on 16 vCPUs (AMD EPYC, Intel Xeon).", "HSE06 single point, 4 runs (168 atoms): 381 to 480 s each on 16 vCPUs (AMD EPYC)."]}